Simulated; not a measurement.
{"formula": "Fe3GaC", "space_group": "R-3m", "property": "relaxed structure and formation energy", "method": {"name": "r²SCAN", "program": "dft", "known_error": "On magnetic metals in our tests, it missed measured formation enthalpies by 0.08 eV per atom and volumes by 2% on average. Its competing phases and elements may have used any of our builds. Put on one zero, their energies agreed within 0.13 meV per atom in nine of ten, but about one magnetic run in fifty ended in another state."}, "notes": ["A learned potential took the relaxation's first steps, and DFT finished it. No distortion of lower symmetry was looked for, except any that an order of spins or orbitals brings, so the crystal may be unstable against one.", "The hull is built from a list of measured and predicted phases of these elements, in the same method. Most of those were relaxed by a learned potential and then loosely by DFT, which in a few left the potential's cell as it was.", "In our tests the cohesive energies of 22 transition metals missed by 0.4 eV per atom on average, and a compound carries its elements' errors in proportion.", "The states at the Fermi level are averaged over about 0.1 eV.", "r²SCAN puts the magnetic metals Cr, Fe and Co too low in energy beside many of their compounds, so one that has been made can seem unstable, most of all where that element is among its competing phases. In our tests, the formation energies of CoSb, Co₂P, Zr₂Co, HfCo₂, FeGe, FeSi and Cr₃Si lay about 0.1 to 0.2 eV per atom above measured ones, but those of Pt's alloys with Cr or Fe (CrPt₃, FePt, FePt₃ and Fe₃Pt) lay about as far below.", "r²SCAN can give a metal moments that are too large, or that the real one lacks, and can choose the wrong order."], "values": {"formation_energy_eV_per_atom": 0.033, "energy_above_hull_meV_per_atom": 134, "cohesive_energy_eV_per_atom": 4.86, "band_gap_eV": 0.0, "states_at_fermi_level_per_eV_per_atom": 0.45, "unenhanced_sommerfeld_coefficient_mJ_per_K2_per_mol_of_atoms": 1.06, "density_g_per_cm3": 7.34, "volume_Å3_per_atom": 11.28, "magnetic_order": "antiferromagnetic", "kind_of_order_is_decided_in_this_method": true, "net_moment_μB_per_formula_unit": 0.0, "dimensions_of_bonding": 3, "is_polar": false, "nearest_neighbours_Å": {"Fe–C": 1.92, "Fe–Ga": 2.65}, "neighbours": {"Fe": "2 C at 1.92 Å (180° apart), 8 Fe (4 at 2.65 and 4 at 2.77 Å) and 4 Ga (2 at 2.65 and 2 at 2.77 Å)", "Ga": "12 Fe (6 at 2.65 and 6 at 2.77 Å) [cuboctahedron]", "C": "6 Fe at 1.92 Å [CFe₆ octahedron]"}, "shortest_distances_of_other_pairs_Å": {"Ga–Ga": 3.84}, "lowest_mixture_of_other_formulas": [{"formula": "Fe3Ga", "space_group": "Pm-3m", "share_of_atoms": 0.8, "formation_energy_eV_per_atom": -0.126, "structure_is_from": "the Materials Project"}, {"formula": "C", "share_of_atoms": 0.2}], "energy_above_that_mixture_meV_per_atom": 134}, "structure": {"cell": {"a": 5.304, "c": 6.943}, "sites": [["Fe", "9d", 0.5, 0, 0.5], ["Ga", "3b", 0, 0, 0.5], ["C", "3a", 0, 0, 0]], "relaxed_in": "r²SCAN", "before_relaxation": {"source": "a calculated one, made by putting other elements into a structure from the Materials Project or the Crystallography Open Database and relaxing it with the learned potential PET-OMat", "space_group": "Pm-3m", "cell": {"a": 3.74}, "sites": [["Fe", "3c", 0, 0.5, 0.5], ["Ga", "1a", 0, 0, 0], ["C", "1b", 0.5, 0.5, 0.5]]}}, "notes_on_the_results": {"notes": ["The crystal's relaxation began in space group Pm-3m with 5 atoms in the primitive cell, and didn't keep that symmetry.", "The formation energy is relative to ferromagnetic bcc Fe, α-Ga and graphite.", "No other structure of this formula was found to lie lower."]}, "run_times": {"relaxation_and_ground_state": ["r²SCAN single point, 17 runs: from 3 s (5 atoms, 256 k-points, spin-polarised) to 28 s (10 atoms, 432 k-points, spin-polarised, light settings) on 4 vCPUs, summing to 3.1 min.", "r²SCAN relaxation (5 atoms, 686 k-points, spin-polarised, 7 steps): 8 s on 4 vCPUs (AMD EPYC 9R45).", "r²SCAN relaxation (10 atoms, 7×7×7 k-mesh, spin-polarised, 6 steps): 6 s on 16 vCPUs (AMD EPYC).", "r²SCAN single point with band energies (10 atoms, 800 k-points, bands at 209 k-points, spin-polarised): 34 s on 4 vCPUs (Intel Xeon 6975P-C).", "Together these used 17 vCPU-minutes."]}}